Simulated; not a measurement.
{"formula": "ZnIn2GeN4", "space_group": "I-42m", "property": "band gap under pressure", "method": {"name": "r²SCAN, from cells of slightly less and more volume with the shape and atoms relaxed, at 0 K", "program": "dft", "known_error": "In our tests of r²SCAN on nine mostly stiff crystals without moments, the gap's dE/d ln V was on average 1.0 eV from the measured one and its dE/dP 7 meV per GPa, though a soft crystal's error per GPa can be many times that."}, "values": {"gap_slope_with_pressure_meV_per_GPa": 24.5, "gap_slope_with_log_volume_eV": -3.87, "least_direct_gap_slope_with_log_volume_eV": -3.87, "hydrostatic_bulk_modulus_GPa": 158}, "structure": {"cell": {"a": 4.774, "c": 9.396}, "sites": [["Zn", "2a", 0, 0, 0], ["In", "4d", 0, 0.5, 0.25], ["Ge", "2b", 0, 0, 0.5], ["N", "8i", 0.2318, 0.2318, 0.3896]], "relaxed_in": "r²SCAN", "starting_structure": "a calculated one from the Alexandria database"}, "ground_state": {"method": "r²SCAN", "program": "dft", "energy_above_hull_meV_per_atom": 47, "band_gap_eV": 0.77, "magnetic_order": "none"}, "notes_on_the_results": {"notes": ["With 2% less and more volume (steps of 0.02 in ln V), and the shape and atoms relaxed, the pressure changes by +3.30 and −3.02 GPa, which is a bulk modulus of 158 GPa. Each 1% of volume changes a by 0.35% and c by 0.30%.", "The r²SCAN gap changes by +77 meV when squeezed and by −78 meV when stretched, so dE/d ln V is −3.87 eV and dE/dP is 24.5 meV per GPa.", "The gap stays direct, so the least direct gap has nearly the same slope.", "The remaining notes are on the crystal's structure and ground state.", "At its size, the gap in r²SCAN is typically 20 to 40% too narrow, by our tests, and can be under half the real one."]}, "run_times": {"this_property": ["r²SCAN relaxation in a fixed cell, 5 runs (8 atoms, 400 k-points): from 10 s (1 step) to 20 s (3 steps) on 4 vCPUs (AMD EPYC), summing to 78 s.", "r²SCAN single point with band energies, 3 runs (8 atoms, 200 k-points, bands at 39 k-points): 10 to 11 s each on 4 vCPUs (AMD EPYC), summing to 32 s.", "Together these used 7.3 vCPU-minutes."]}}